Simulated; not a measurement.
{"formula": "Na2AuSb", "space_group": "Cmcm", "property": "lattice thermal conductivity", "of": {"temperature_K": 600}, "method": {"name": "the phonons' Boltzmann equation with three-phonon, four-phonon and isotope scattering, and wave-like tunnelling between branches, on forces from r²SCAN+rVV10", "program": "The DFT code, phono3py 4.13 and FourPhonon 1.3, with our own scripts for the force constants", "known_error": "In our tests near 300 K, some in PBEsol, crystals that were too anharmonic for this method or had imaginary modes came out at 0.3 to 4 times the measured value."}, "notes": ["Wavevectors q are in the reciprocal axes of the conventional cell.", "The values leave out spin–orbit coupling.", "The remaining notes are on the crystal's structure and ground state.", "Without spin–orbit coupling, a narrow gap in r²SCAN+rVV10 of a compound of Sb, Te, Hg or Tl can be too wide as well as too narrow.", "With spin–orbit coupling a gap in r²SCAN+rVV10 is usually too narrow, so it needn't be nearer the real one than the gap without."], "caution": "Some of these results are doubtful; see the notes after them.", "values": {"conductivity_W_per_m_K": null}, "structure": {"cell": {"a": 9.181, "b": 7.519, "c": 5.82}, "sites": [["Na", "8g", 0.1784, 0.3365, 0.25], ["Au", "4a", 0, 0, 0], ["Sb", "4c", 0, 0.7019, 0.25]], "relaxed_in": "r²SCAN+rVV10", "starting_structure": "a measured one from the Crystallography Open Database"}, "ground_state": {"method": "r²SCAN+rVV10", "program": "dft", "energy_above_hull_meV_per_atom": 0, "magnetic_order": "none"}, "notes_on_the_results": {"notes": ["The conductivity isn't settled, since in displacements as large as thermal motion's at 600 K the cubic forces are 37.8% of the harmonic ones, and we trust force constants of the lattice at rest only up to 30%. The fitted force constants give no imaginary phonon.", "Its phonons' widths are on average 14.4% of their frequencies, where we trust this perturbation theory only up to 8%. Without four-phonon scattering, whose calculated rates are unsure once they are so high, the mean width would be 8.8%. The solution itself came to 0.47 W/(m K), as a mean over directions. That and the figures below may be far off, and count as no values. In our tests, crystals that were too anharmonic mostly came out at 0.4 to 0.9 times their measured conductivities, but CuI at 4 times. The force constants were fitted to the forces in 140 randomly displaced supercells, with Born charges found by perturbation theory with r²SCAN.", "By direction, the solution came to 0.45 W/(m K) along a, 0.42 along b and 0.56 along c.", "The heat capacity is 1.64 MJ/(m³ K). In displacements as large as classical thermal motion's, the cubic forces are 38% of the harmonic ones. The strongest bonds set that figure, which says little of a loosely held atom. Over all the modes, most of which carry little heat, the phonons' widths are on average 14.4% of their frequencies, and would be 8.8% without four-phonon scattering. Four-phonon collisions make 32% of the scattering of those that carry the heat.", "Half of the heat is carried by phonons below 24 cm⁻¹, and nine tenths below 122, in a spectrum that reaches 212. Half is carried by free paths of over 6.8 nm, in modes that hold 0.74% of the heat capacity. Half is carried by phonons that are faster than 1.4 km/s, and half by those that live longer than 4.4 ps. These medians follow whichever modes still carry the heat, so more scattering can raise them.", "By frequency, in steps of 20 cm⁻¹ from zero, the shares of the heat are 41, 30, 5, 7, 2, 3, 4 and 3%, with 4% above 160. By branch, counted from the lowest at each wavevector, the first 6 carry 27, 30, 15, 1, 4 and 4%, and the other 18 together 19%.", "These are the 8 modes with the largest shares of the heat on this mesh of 1,386 wavevectors, each with its number of equivalent wavevectors, its frequency, speed and lifetime, and their joint share: branch 2 at q = (1/7, 1/9, 1/11), ×8, 17 cm⁻¹, 2.1 km/s, 13 ps, 3.0%; branch 2 at q = (0, 0, 1/11), ×2, 11 cm⁻¹, 2.0 km/s, 42 ps, 2.9%; branch 3 at q = (1/7, 0, 0), ×2, 16 cm⁻¹, 2.8 km/s, 21 ps, 2.7%; branch 2 at q = (0, 1/9, 0), ×2, 10 cm⁻¹, 2.0 km/s, 42 ps, 2.6%; branch 2 at q = (1/7, 1/9, 0), ×4, 14 cm⁻¹, 1.8 km/s, 24 ps, 2.2%; branch 1 at q = (1/7, 1/9, 0), ×4, 12 cm⁻¹, 1.8 km/s, 24 ps, 2.1%; branch 1 at q = (1/7, 0, 1/11), ×4, 12 cm⁻¹, 1.8 km/s, 21 ps, 2.0%; branch 3 at q = (0, 1/9, 0), ×2, 15 cm⁻¹, 2.9 km/s, 13 ps, 1.8%. The modes nearest Γ also stand for the longer waves that the mesh misses, so their shares, and those of the lowest frequencies, depend on the mesh. The four-phonon rates are sampled at random, so the lifetime and share of a mode that is scattered mostly that way can be far off.", "It would be 38% higher without four-phonon scattering, the same with one isotope of each element, and 1% lower by relaxation times, which treat every collision as resisting the flow. Tunnelling between modes gives 30% of it, or 0.14 W/(m K), which is left out of the shares of the heat above. Our own correction for the longest sound waves, which phono3py's mesh samples poorly, gives 9% of the conductivity. In grains of 100 nm, whose walls scatter every phonon, it is 0.42 W/(m K), or 89% as much. That includes 0.14 W/(m K) of tunnelling, which was calculated again with the walls' scattering added to the modes' widths. Of the heat in those grains, tunnelling aside, half is carried below 28 cm⁻¹ and nine tenths below 129, and the lowest three branches carry 66%. With tunnelling, the conductivity within such a grain is 0.39 W/(m K) along a, 0.37 along b and 0.51 along c. Tunnelling isn't calculated again for the mean values without four-phonon scattering and with one isotope of each element, but is held at 0.14 W/(m K).", "By the fitted force constants, the lowest optical mode at Γ is 40 cm⁻¹, moving the atoms mostly along a, with 98% of its kinetic energy on Au; and the lowest mode of the waves that double the cell, at q = (0, 0, 1/2), is 30 cm⁻¹, moving the atoms mostly along a, with 85% of its kinetic energy on Au and 12% on Sb. Under 40 cm⁻¹ the fit can be off by tens of cm⁻¹, and can hide a weak instability. A mode can be low because its atoms are heavy, so these shares needn't show which atom is held most loosely.", "At 600 K its phonons are strongly damped. Heat then also shifts their frequencies, which is left out, and can change the value by a third or more.", "A separate calculation of its harmonic spectrum, by frozen waves, found no imaginary mode at its own wavevectors."]}, "run_times": {"this_property": ["Drawing of randomly displaced supercells: 1 s on 4 vCPUs (AMD EPYC).", "r²SCAN+rVV10 single point, 144 runs: from 10 s (24 atoms, 30 k-points) to 75 s (40 atoms, 72 k-points) on 16 vCPUs (AMD EPYC), summing to 51 min.", "r²SCAN DFPT permittivity and Born charges with their ground state (8 atoms, 192 k-points, 1,200-point k-mesh for the density and further k-points of its own for the field's response): 89 s on 16 vCPUs (AMD EPYC).", "phono3py and FourPhonon, phonon Boltzmann transport with three-phonon scattering and randomly sampled four-phonon processes, after a fit of force constants to given forces (8 atoms, 1,386 three-phonon q-points): 5.1 min on 16 vCPUs (AMD EPYC).", "Together these used 15 vCPU-hours."]}}